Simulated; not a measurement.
{"formula": "ScHfZr", "space_group": "I4mm", "property": "optical response and colour of a metal", "method": {"name": "r²SCAN", "program": "dft", "known_error": "In our tests on 21 metals, its reflectance near 633 nm missed the measured one by 4 percentage points in the median, but by 19 to 28 in copper, TiN and AuAl₂, and in an earlier test by 38 in VN."}, "notes": ["The spectrum is that of independent particles, without local fields or spin–orbit coupling. The free electrons' damping isn't calculated, but taken as 0.1 eV. The transitions between bands are smeared by 0.1 eV, and their lifetimes, which would smooth peaks and dips, are left out.", "A reflectance is a flat surface's at normal incidence, and the colour is that of its mirror reflection in daylight. They and ε are means over polarisations. The film is free-standing and has that mean ε, and the sunlight is AM1.5G. The sphere is far smaller than the wavelength, and a value for a range is a mean over photon energy.", "The lowest plasmon is taken as the first energy at which ε₁ rises through zero with an ε₂ under 2, or under 5 if that zero is sharp. The strongest peak of energy loss can lie far higher. Over 8 eV ε₁ often grazes zero, so the plasmon can be many eV wide, and another zero could have counted. Its energy hasn't been tested against measurement."], "structure": {"cell": {"a": 3.111, "c": 14.553}, "sites": [["Sc", "2a", 0, 0, 0], ["Hf", "2a", 0, 0, 0.3323], ["Zr", "2a", 0, 0, 0.6789]], "relaxed_in": "r²SCAN", "starting_structure": "a calculated one from the Alexandria database"}, "values": {"unscreened_plasma_energy_of_free_electrons_eV": 3.6, "least_unscreened_plasma_energy_over_polarisations_eV": 3.44, "polarisation_of_plasmon_and_onset": "along c", "lowest_plasmon_eV": 15.44, "interband_onset_eV": null, "reflectance_percent": {"450 nm": 50, "550 nm": 49, "633 nm": 54, "650 nm": 55}, "permittivity_at_633_nm": {"ε1": -2.9, "ε2": 15}, "interband_ε2": {"0.5 eV": 82, "0.75 eV": 56, "1 eV": 36, "1.25 eV": 23, "1.5 eV": 18, "2 eV": 15, "3 eV": 12, "5 eV": 7.1}, "plasmonic_quality_−ε1/ε2_at_633_nm": 0.2, "colour_CIELAB": {"L*": 76, "a*": 5, "b*": 1, "C*": 5}, "sunlight_absorbed_by_an_opaque_piece_percent": 39, "daylight_through_a_10_nm_film_percent": 32, "width_of_hyperbolic_range_eV": 0.0, "absorption_of_a_small_sphere_in_water_um2_per_um3": {"400 to 700 nm": 19, "700 to 1350 nm": 6.0}, "mean_interband_ε2_from_800_to_2500_nm": 39}, "ground_state": {"method": "r²SCAN", "program": "dft", "energy_above_hull_meV_per_atom": 104, "magnetic_order": "none"}, "notes_on_the_results": {"notes": ["The free electrons' plasma energy is 3.60 eV (3.4 across c and 3.9 along c). The plasmon is given for light polarised along c, where the crystal conducts best. That polarisation's ε₁ first rises through zero at 3.73 eV, but with an ε₂ of 8.3 that is too damped to count as a plasmon. The lowest zero that is sharp, or has little loss, is the plasmon at 15.44 eV. By axis, the lowest plasmons are: 7.63 eV (a zero at 2.16 eV is too damped) across c and none under 8 eV (a zero at 3.73 eV is too damped) along c.", "For light polarised along c, the ε₂ of the transitions between bands is already over 1 at 0.3 eV, the lowest energy that is looked at, so no onset is given. A clear window, in which it stays under 1 just above the plasmon, is looked for only where the plasmon lies under 5 eV.", "At 633 nm, by axis, ε is −0.50 + 16i across c and −7.7 + 13i along c. Depending on the polarisation, it reflects 50% across c and 61% along c, a contrast of 11 points.", "The absorption of a small sphere of it in water has no strong, clear peak between 0.5 and 5 eV, but rises to 72 μm² per μm³ by 5 eV. The sphere's plasmon needs ε₁ near −3.5 and a small ε₂.", "From 7.04 eV to 7.62 eV, ε₁ is negative for one polarisation and positive for another, and that is the widest of several such stretches. But to count as hyperbolic it has to be larger in size than ε₂ in both, and no such range is 0.05 eV wide. Within that stretch it comes nearest at 7.32 eV, where ε is −0.86 + 1.9i across c and 0.66 + 3.5i along c."]}, "run_times": {"this_property": ["r²SCAN single point with independent-particle optics (3 atoms, 800 k-points, 400-point k-mesh for the optics, 62 bands, k·p interpolation between the k-points): 29 s on 4 vCPUs (AMD EPYC)."]}}